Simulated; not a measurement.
{"property": "core-level binding energies and their shifts (XPS)", "surface": "amorphous SiO₂ with 4.1 OH per nm²", "species": "Mo(C6H6)2 (bis(benzene)molybdenum), adsorbed whole. No atom of it is within bonding distance of the surface, and it has no ordinary hydrogen bond.", "structure_from": "r²SCAN+rVV10 in our DFT code relaxed it, after a search with a learned potential. It's the lowest structure found in which the adsorbate stays whole, and its reactions, which may lead lower, weren't searched for. In that functional it lies at -1.07 eV from the clean slab and the free adsorbate.", "series": ["Core levels after adsorption of compounds of Mo on amorphous SiO₂ with 4.1 OH per nm², changing the ligands", "Core levels after adsorption of Mo(C6H6)2 on hydroxylated amorphous oxides, changing the oxide", "Core levels after adsorption of Mo(C6H6)2 on the metals, nitrides and oxides that meet in selective deposition, changing the surface", "Core levels after adsorption of Mo(C6H6)2 on amorphous SiO₂, changing how the surface is ended"], "slab": "The slab was cut from a glass that the learned potential PET-MAD-S 1.6 quenched from the melt, and that r²SCAN+rVV10 relaxed to zero stress. Its lower part is held, and the cut bonds there are capped with H or OH. That potential chose which silanols to condense, and annealed the top, and r²SCAN+rVV10 then chose among several forms. Here its cell has 60 O, 29 Si, 24 H, Mo and 12 C in all, on 1.45 nm², which makes 0.69 of the added species per nm². This is one patch of 1.5 nm² of one glass, whose sites differ from each other and from other patches'. It has strained small rings, and hollows about 5 Å deep. The clean face is metastable, as a rearranged form of a slab of 101 atoms lies about 1.6 eV lower in r²SCAN+rVV10.", "definition": "A binding energy is the energy that takes one electron out of that atom's core shell, with the other electrons relaxed and the nuclei held, as in the main line of an X-ray photoelectron spectrum (XPS). It counts from the clean face's vacuum level, with the substrate's own lines held where they are on the clean face, as spectra are aligned in practice. A measured spectrum counts from the sample's Fermi level, and so lies several eV lower, so it's the distances between the lines here, the substrate's included, that compare with one. A shift is this line less the other, so that a positive one is a higher binding energy. Its initial-state part is the change in the depth of the shell's Kohn–Sham level without a hole, and its final-state part is the rest, which is negative where the hole is better screened. Satellites, multiplets and vibrations are left out.", "method": "Plane-wave PAW DFT in VASP 6.6.1, in r²SCAN, HSE06 and PBEsol, all on that one structure, with a cutoff of 450 eV, real-space projectors, Gaussian smearing of 0.05 eV, the Γ point, and the Coulomb kernel cut off across the vacuum. The PAW files are O, Si_GW, H, Mo_sv and C. Each energy is the difference of two self-consistent total energies, with and without the hole (ΔSCF). The hole is spherical and has no spin, and the rest of the core is frozen. The runs have no spin. The electron leaves the slab. Our own classical correction turns the thin slab, with a hole in every cell, into a thick solid with one hole. It treats the hole as a charge in a layered dielectric (after Komsa and Pasquarello, Phys. Rev. Lett. 110, 095505, 2013), whose permittivity is the slab's own answer to a field in r²SCAN. With a hole the bands' fillings are held, with few or no empty bands, so VASP's warnings of too few bands and of their order are expected. The energy is minimised until a step gains under 3 meV, or for at most 16 steps (twice, if those still gain over 30), in PBEsol from the ground state's orbitals, and then in each other functional from the last one's. That aims at the state which grows out of the ground state, though where the hole pulls an empty level down, electrons can drift into it. Charges are Bader's, from critic2, and count the hole's own. They're only a rough guide to a shift, since a hole makes its atom's basin swell, and the border between two atoms of one element moves easily. So a species' gain of Bader electrons overstates what the hole draws from the slab, most of all where its atom is bonded to the surface. A bond here is a distance within about 0.4 Å of the sum of two covalent radii.", "scale": "", "known_errors": "Our lab check was on OH, water and small molecules on oxides, half of them on TiO₂. r²SCAN missed 14 measured shifts between two lines of one element in one sample by 0.30 eV on average, or 11% of their mean size (HSE06 by 0.31 eV and PBEsol by 0.29 eV), and by 1.1 at most, and had the right sign in 14 of the 14 of 0.2 eV or more. It missed 4 distances between lines of unlike elements by 0.34 eV on average, or 0.16% (HSE06 by 0.26 eV and PBEsol by 0.53 eV), and by 0.5 at most. That met our own marks. It had no case like this one, with such a species on this sort of substrate, so these values' errors may be larger. A transition metal's own line in a compound is less sure: r²SCAN missed 6 measured shifts of Ti, Cr, Fe and Co between gases by 0.45 eV on average, or 18% (HSE06 by 0.30 eV). The scale of Mo is set in a metallic crystal, and carries over to other materials less well. On such scales r²SCAN's binding energies of gases were off from measurements by -0.1 to +0.1 eV for Sn, -1.2 to -0.3 eV for Ti, -1.1 to -0.3 eV for Cr, +0.3 to +0.4 eV for Fe and +0.2 to +0.9 eV for Co (at most 0.3%), and no other element was tested. A distance between such a line and another element's has that error too, and shifts between like compounds should be surer. On the molecules by which we chose the PAW files, r²SCAN's shifts differed on average from those of all-electron PySCF, whose whole core relaxes, by 0.17 eV for Mo (3%; 4 molecules; 0.04 eV in the final-state part alone), 0.05 eV for C (1%; 10 molecules; 0.03 eV in the final-state part alone), 0.03 eV for O (2%; 8 molecules; 0.05 eV in the final-state part alone) and 0.18 eV for Si (7%; 6 molecules; 0.11 eV in the final-state part alone). In tests on a few insulators and semiconductors, a line moved by 0.03 eV on average and 0.16 at most with the holes twice as far apart, at the same coverage (21 holes, in PBEsol); by 0.03 eV on average and 0.10 at most with a thicker slab (9 holes, in PBEsol); by 0.01 eV on average and 0.08 at most with a finer k-mesh (15 holes, in PBEsol); by 0.03 eV on average and 0.13 at most with a cutoff of 600 eV and exact projectors (9 holes, in r²SCAN). Between our thin slabs of one compound, the distance of the substrate's own lines from each other varies by up to about 0.4 eV (0.7 in SrTiO₃). No shift of a surface species from a free molecule was checked against measurements, and such a one also has the error of the face's vacuum level. The lines are for this coverage, and include the field of the species in the other cells. In three PBEsol tests outside metals, a quarter of the coverage moved a line by 0.14 to 0.37 eV, or 14 to 27% of the species' change to the vacuum level. A line also depends on its structure: bonds 0.02 Å shorter moved one molecule's Hf 4f by 0.22 eV.", "substrate": {"about": "Its own lines are of a hole on one atom near the clean slab's middle, which is only 5 Å under its outermost atoms, moved by their initial-state shifts to the mean of that element's atoms there.", "binding_energy_eV": {"Si 2p3/2": {"r²SCAN": 108.86, "HSE06": 108.91, "PBEsol": 108.59}, "O 1s": {"r²SCAN": 538.2, "HSE06": 538.17, "PBEsol": 538.16}}, "standard_deviation_of_those_atoms'_levels_in_r²SCAN_eV": {"Si": 0.18, "O": 0.16}, "electronic_permittivity_in_the_slab's_middle_in_r²SCAN": 2.3, "change_of_the_vacuum_level_from_the_clean_face's_in_r²SCAN_eV": -0.33}, "lines": [{"line": "Mo 3d5/2", "atom": "Mo1", "which_is": "Mo in Mo(C6H6)2 (which has no bond to the surface), bonded to 12 C", "atoms_like_it_with_itself": 1, "bond_lengths_ang": {"C": "2.27 to 2.31"}, "height_over_the_clean_face's_outermost_heavy_atom_ang": 1.4, "binding_energy_eV": {"r²SCAN": 232.64, "HSE06": 232.72, "PBEsol": 232.74}, "shifts": [{"from": "free Mo(C6H6)2's Mo bonded to 12 C", "eV": {"r²SCAN": 0.22, "HSE06": 0.21, "PBEsol": 0.18}, "initial-state_part_in_r²SCAN_eV": 0.92, "final-state_part_in_r²SCAN_eV": -0.7}], "in_r²SCAN": {"bader_charge_without_and_with_the_hole_e": [0.93, 0.77], "species'_gain_of_bader_electrons_with_the_hole": 0.08, "correction_for_the_hole's_images_already_included_eV": 2.48}}, {"line": "C 1s", "atom": "C2", "which_is": "C in Mo(C6H6)2 (which has no bond to the surface), bonded to H, 2 C and Mo", "atoms_like_it_with_itself": 12, "bond_lengths_ang": {"H": [1.08], "C": [1.41, 1.42], "Mo": [2.28]}, "height_over_the_clean_face's_outermost_heavy_atom_ang": 3.3, "binding_energy_eV": {"r²SCAN": 290.06, "HSE06": 290.11, "PBEsol": 290.16}, "shifts": [{"from": "free Mo(C6H6)2's C bonded to H, 2 C and Mo", "eV": {"r²SCAN": 0.12, "HSE06": 0.11, "PBEsol": 0.08}, "initial-state_part_in_r²SCAN_eV": 0.7, "final-state_part_in_r²SCAN_eV": -0.58}], "in_r²SCAN": {"bader_charge_without_and_with_the_hole_e": [-0.05, -1.27], "species'_gain_of_bader_electrons_with_the_hole": 0.06, "range_of_the_like_atoms'_initial-state_shifts_from_this_one_eV": [-0.08, 0.08], "correction_for_the_hole's_images_already_included_eV": 2.54}}], "agreement_of_the_functionals": {"shifts_whose_sign_they_agree_on": 1, "shifts_whose_sign_they_disagree_on": 0, "other_shifts_within_0.1_eV_of_zero_in_one_or_more": 1, "their_mean_span": "0.04 eV, or 22% of the shifts' mean size"}, "structure": {"about": "In Å, with z along the outward normal. The atoms with lines are numbered, and the rest of the species and the slab's nearest atoms follow.", "cell_ang": [[12.048, 0.0, 0.0], [-0.184, 12.041, 0.0], [0.0, 0.0, 25.0]], "atoms": ["Mo1 0.00 0.00 0.00", "C2 -0.35 -1.25 1.87", "C 0.26 -0.02 2.25", "C -1.56 -1.24 1.14", "C -2.17 -0.01 0.79", "C -1.56 1.21 1.17", "C -0.35 1.21 1.90", "H 1.19 -0.03 2.79", "H 0.13 -2.19 2.12", "H -2.02 -2.18 0.84", "H -3.11 -0.01 0.25", "H -2.04 2.16 0.92", "H 0.12 2.14 2.18", "C 0.60 1.21 -1.85", "C 1.71 1.17 -0.97", "C 2.22 -0.07 -0.53", "C 1.63 -1.28 -0.98", "C 0.53 -1.24 -1.86", "C 0.00 0.00 -2.29", "H 0.25 2.17 -2.20", "H 2.16 2.10 -0.63", "H 3.07 -0.10 0.14", "H 2.03 -2.23 -0.65", "H 0.07 -2.16 -2.19", "H -0.84 0.03 -2.97", "H -1.78 1.74 -1.32", "H -2.00 -1.51 -1.42", "O -2.41 -2.31 -1.78", "O 0.37 4.13 -3.88", "O -2.53 2.23 -1.70", "O -2.91 -1.22 -4.16", "O 0.13 1.54 -5.00", "O 1.36 -3.47 -4.31", "Si -0.41 3.07 -4.85", "O 0.34 -1.14 -5.37", "H -4.36 1.87 -1.65", "O -1.40 4.65 -2.13", "Si -0.29 0.25 -5.93", "Si -2.42 3.50 -2.70", "O 5.68 -0.27 -1.39", "O -1.90 3.04 -4.20", "O 3.16 -4.41 -2.63", "O -1.91 0.23 -6.02", "O 4.63 -2.32 -2.61", "Si 0.41 -2.78 -5.43", "O -1.07 -3.33 -5.17", "H 5.94 0.67 -1.52", "Si -0.43 5.39 -3.20", "Si -3.34 -2.35 -3.09"]}, "run_times": ["the ground state of a slab in VASP, in PBEsol and then r²SCAN and then HSE06, with its answer to a field (126 atoms): 1,512 s on 16 vCPUs (AMD EPYC).", "a core hole of a slab in VASP, in PBEsol and then r²SCAN and then HSE06, 2 runs (126 atoms): 842 to 858 s each on 16 vCPUs (AMD EPYC)."]}